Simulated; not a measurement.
{"formula": "KAgNpS3", "space_group": "Cmcm", "property": "magnetic ordering temperature, exchange couplings and magnons", "method": {"name": "r²SCAN fit to collinear orders' energies, with a classical Monte Carlo", "program": "The DFT code and UppASD 6.0.2", "known_error": "Our tests had too few crystals with such spins to give its error."}, "notes": ["These values belong to the calculated collinear order, which may well not be the real one, and another order would have others.", "The couplings are from the energies of collinear orders, with the relaxed crystal held. 12 runs were made, in cells of up to 24 atoms. The k-meshes have 32 to 80 points.", "The Curie–Weiss temperature is much rougher than an ordering temperature, and can have the wrong sign where couplings compete.", "With the same couplings, quantum spins S would have mean-field and Curie–Weiss temperatures (S + 1)/S times as large as these classical ones.", "The remaining notes are on the crystal's structure and ground state.", "A partly filled 5f shell has several states in r²SCAN, and a calculation can end in one that is up to 0.1 eV per atom above the lowest, with another gap and another ranking of the magnetic orders.", "The ground state's moments on neptunium are the spins alone, without the orbital moments that spin–orbit coupling brings. The real moments on neptunium, and their order, may be quite different, or they may vanish.", "r²SCAN puts the filled 5f levels of neptunium too high and the empty ones too low, so the real gap may be much wider than r²SCAN's.", "With spin–orbit coupling a gap in r²SCAN is usually too narrow, so it needn't be nearer the real one than the gap without.", "r²SCAN can choose the wrong magnetic order, or give one to a crystal that really has none."], "caution": "Some of these results are doubtful; see the notes after them.", "values": {"curie_temperature_K": null}, "structure": {"cell": {"a": 4.104, "b": 14.027, "c": 10.491}, "sites": [["K", "4c", 0, 0.2612, 0.25], ["Ag", "4c", 0, 0.5465, 0.25], ["Np", "4a", 0, 0, 0], ["S", "4c", 0, 0.9382, 0.25], ["S", "8f", 0, 0.3743, 0.5404]], "relaxed_in": "r²SCAN", "starting_structure": "a measured one from the Crystallography Open Database"}, "ground_state": {"method": "r²SCAN", "program": "dft", "energy_above_hull_meV_per_atom": 0, "magnetic_order": "ferromagnetic", "kind_of_order_is_decided_in_this_method": false}, "notes_on_the_results": {"notes": ["Because of the f moments of Np, none of the figures below is given as a value.", "They are fitted to E = −Σ J e·e over pairs of unit vectors, so a positive J favours parallel spins. There are 4 couplings, out to 7.3 Å, which take in those of longer bonds. The fit misses the energies by 0.02 meV per spin, where those energies span 17 meV per spin. The spins are Np 3.0 μB, by the orders' net moments. Spin–orbit coupling is left out, and the functional describes the f moments of Np badly, so what follows may be far from the truth.", "The chief couplings in meV, each with the first atom's number of such neighbours: Np–Np +5.55 (2 at 4.10 Å), +3.01 (2 at 5.25 Å), +0.49 (4 at 6.66 Å), −0.02 (4 at 7.31 Å).", "All of one atom's couplings add up to: Np +19.0 meV.", "Cooled in UppASD, the model ends in another collinear order, 0.07 meV per spin below this order. That gain is 0.8% of the cooled state's energy. In that state the Np–Np pairs at 7.31 Å that are parallel in this order have a mean cosine of −1.00.", "In a classical Monte Carlo (UppASD) the cooled state orders at 37 K, against 74 K in mean field. That state isn't the collinear order that was calculated. In one direction its order has next to no stiffness, since its layers or chains are hardly coupled or since couplings cancel, and a lone layer or chain of such spins never quite orders. So the Monte Carlo's figure is only an estimate: the temperature at which the order spreads across the finite sample that was simulated, or across one of its layers. Whether and where the real crystal orders would depend on its anisotropy and on quantum fluctuations, which are left out. The Curie–Weiss temperature is +74 K.", "The remaining notes are on the crystal's structure and ground state.", "The magnetic order is undecided, since the lowest states are too close to rank with confidence."]}, "run_times": {"this_property": ["r²SCAN single point, 11 runs (spin-polarised): from 38 s (24 atoms, 36 k-points) to 4.3 min (12 atoms, 80 k-points) on 16 vCPUs (AMD EPYC), summing to 20 min.", "r²SCAN single point (12 atoms, 80 k-points, spin-polarised): 71 s on 4 vCPUs (AMD EPYC).", "UppASD, classical Heisenberg Monte Carlo temperature scan with the model's ground state (2 spins and 12 couplings per cell, supercells of some thousands of spins): 33 s on 16 vCPUs (AMD EPYC).", "Together these used 5.5 vCPU-hours."]}}